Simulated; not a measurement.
{"formula": "NiIr3Si2", "space_group": "Pmc2_1", "property": "electric field gradients and quadrupole couplings", "method": {"name": "r²SCAN", "program": "our DFT code", "known_error": "These runs use our DFT code's usual PAW data, as the ground state did."}, "notes": ["The gradients are for atoms at rest. Vzz is the tensor's principal value of largest size. A coupling is the size of eQVzz/h, for the isotope's tabulated quadrupole moment Q (Stone, IAEA, INDC(NDS)-0833, 2021). A site's number counts its element's sites in the structure's order.", "Spin–orbit coupling is left out, which can move the gradients at and beside Ir. In our tests it moved some heavy elements' by next to nothing, and Bi's in Bi₂Se₃ by over half.", "The gradients are those of the magnetic state, whose order, uneven filling of the orbitals or slight distortion can give a site a gradient or an asymmetry that the structure's symmetry forbids. Where it makes a site's atoms differ, the largest is given. An NQR line leaves out the hyperfine field of that order, which would split it."], "caution": "Some of these results are doubtful; see the notes after them.", "values": {"sites": {"Ni": {"Vzz_1e21_V_per_m2": -1.76, "asymmetry": 0.05, "isotope": "61Ni", "quadrupole_coupling_size_MHz": 6.89, "highest_NQR_line_MHz": 3.45}, "Ir1": {"Vzz_1e21_V_per_m2": 7.34, "asymmetry": 0.79, "Vzz_axis": "towards a neighbouring Si", "isotope": "191Ir", "quadrupole_coupling_size_MHz": 145, "highest_NQR_line_MHz": 79.5}, "Ir2": {"Vzz_1e21_V_per_m2": 7.55, "asymmetry": 0.92, "Vzz_axis": "at 45° to its shortest bond (to Si)", "isotope": "191Ir", "quadrupole_coupling_size_MHz": 149, "highest_NQR_line_MHz": 84.5}, "Ir3": {"Vzz_1e21_V_per_m2": 5.07, "asymmetry": 0.83, "Vzz_axis": "at 61° to its shortest bond (to Si)", "isotope": "191Ir", "quadrupole_coupling_size_MHz": 100, "highest_NQR_line_MHz": 55.4}, "Si1": {"Vzz_1e21_V_per_m2": 3.25, "asymmetry": 0.01}, "Si2": {"Vzz_1e21_V_per_m2": 2.94, "asymmetry": 0.89}}}, "structure": {"cell": {"a": 3.917, "b": 7.467, "c": 5.309}, "sites": [["Ni", "2a", 0, 0.0446, 0], ["Ir", "2a", 0, 0.3128, 0.3708], ["Ir", "2b", 0.5, 0.169, 0.7002], ["Ir", "2b", 0.5, 0.4466, 0.0556], ["Si", "2a", 0, 0.3482, 0.822], ["Si", "2b", 0.5, 0.1434, 0.2472]], "relaxed_in": "r²SCAN", "starting_structure": "a calculated one from the Alexandria database"}, "ground_state": {"method": "r²SCAN", "program": "our DFT code", "energy_above_hull_meV_per_atom": 74, "magnetic_order": "antiferromagnetic", "kind_of_order_is_decided_in_this_method": false}, "notes_on_the_results": {"notes": ["By Löwdin's projections in our DFT code, Ir1's d orbitals hold 8.10 electrons, and dxy + dx²−y² − (dxz + dyz)/2 − dz² is +0.01, with z along the axis of Vzz; Ir2's d orbitals hold 8.14 electrons, and dxy + dx²−y² − (dxz + dyz)/2 − dz² is +0.02, with z along the axis of Vzz; Ir3's d orbitals hold 8.06 electrons, and dxy + dx²−y² − (dxz + dyz)/2 − dz² is −0.07, with z along the axis of Vzz. These counts move charge from anions to cations, so they compare only between sites with like neighbours, and to about 0.03 electron. A positive imbalance makes Vzz more positive, but uneven p orbitals, which aren't counted, often outweigh it.", "The gradient at Ir1, Ir2 and Ir3 is less sure than the known error says.", "The gradient at Ni is less sure than the known error says. In our repeats of gradients over 0.3 × 10²¹ V/m² that passed our other checks, our DFT code's and VASP's sizes differed by over a quarter at 17 of 48 sites of Ni, against 4% of the sites of most other elements.", "At Ni, Si1 and Si2, a coarser mesh of k-points may change the gradient by up to a quarter, or by 0.04 × 10²¹ V/m² where it is small.", "Where the asymmetry is near 1, Vzz's sign and axis say little.", "The remaining notes are on the crystal's structure and ground state.", "Another structure of this formula, one from OQMD in space group P-4m2, lies 40 meV per atom below the crystal.", "The magnetic order is undecided, since the lowest states are too close to rank with confidence. Only some starts reach its moments, and DFT often gives such a metal moments that the real one lacks, so this one's may not be real.", "Spin–orbit coupling takes the ground state's largest spin moment from 0.25 to 0.16 μB."]}, "run_times": {"this_property": ["Our DFT code, r²SCAN single point with electric field gradients (24 atoms, 594 k-points, spin-polarised): 5.0 min on 16 vCPUs (Intel Xeon).", "Our DFT code, r²SCAN single point with electric field gradients on a coarser k-mesh as a check (24 atoms, 280 k-points, spin-polarised): 82 s on 16 vCPUs (Intel Xeon).", "Our DFT code, r²SCAN single point (24 atoms, 280 k-points, spin-polarised): 3.1 min on 16 vCPUs (Intel Xeon).", "Together these used 2.5 vCPU-hours."]}}